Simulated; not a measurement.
{"formula": "Na3PuCl8", "space_group": "P2", "property": "effective masses", "method": {"name": "r²SCAN+rVV10 without spin–orbit coupling or phonons, as the bare bands' conductivity masses, averaged over each edge's carriers at 300 K", "program": "The DFT code and BoltzTraP2 26.3.1"}, "notes": ["A carrier's mass is the harmonic mean over directions.", "The distance to the next band is the least at one k-point, among the states within 0.1 eV of the edge.", "The moments are held in their order, which a real crystal may have lost at 300 K. Another order, even of nearly the same energy, can halve or double a heavy mass.", "Values are capped at 50 mₑ. A heavier mass is only rough, and the interpolation's noise can make it far too light.", "In reality an actinide's 5f bands are much changed by spin–orbit coupling and by correlation, which are left out, so the figures for any edge that is made of them are only a rough guide.", "The remaining notes are on the crystal's structure and ground state.", "A partly filled 5f shell has several states in r²SCAN, and a calculation can end in one that is up to 0.1 eV per atom above the lowest, with another gap and another ranking of the magnetic orders. An order of the 5f electrons can distort a crystal far more here than it really does: in our tests it strained a cubic one by 3.5%.", "r²SCAN puts the filled 5f levels of plutonium too high and the empty ones too low, so the real gap may be much wider than r²SCAN's, as it was by 1.5 to 2 eV in our tests of three dioxides.", "r²SCAN+rVV10 can choose the wrong magnetic order, or give one to a crystal that really has none."], "caution": "Some of these results are doubtful; see the notes after them.", "structure": {"cell": {"a": 6.683, "b": 8.27, "c": 6.815, "beta": 116.67}, "sites": [["Na", "1a", 0, 0, 0], ["Na", "1b", 0, 0.2474, 0.5], ["Na", "1c", 0.5, 0.7452, 0], ["Pu", "1a", 0, 0.4971, 0], ["Cl", "2e", 0.2269, 0.4996, 0.7735], ["Cl", "2e", 0.2372, 0.2644, 0.2582], ["Cl", "2e", 0.2523, 0.7322, 0.2392], ["Cl", "2e", 0.3046, 0.0295, 0.8195]], "relaxed_in": "r²SCAN+rVV10", "starting_structure": "a calculated one from the Alexandria database"}, "values": {"electron_mass_mₑ": "over 50", "electron_masses_by_direction_mₑ": {"along [101]": 22, "along [10−1]": "over 50", "along b": "over 50"}, "electron_density_of_states_mass_mₑ": 17, "effective_density_of_conduction_states_at_300_K_per_cm3": 1.8e+21, "distance_to_the_next_conduction_band_of_its_spin_eV": 0.35, "hole_mass_mₑ": 18, "hole_masses_by_direction_mₑ": {"along a": 6.3, "normal to the ab plane": "over 50", "along b": "over 50"}, "hole_density_of_states_mass_mₑ": 10, "effective_density_of_valence_states_at_300_K_per_cm3": 8e+20, "distance_to_the_next_valence_band_of_its_spin_eV": 0.06}, "ground_state": {"method": "r²SCAN+rVV10", "program": "dft", "energy_above_hull_meV_per_atom": 97, "magnetic_order": "antiferromagnetic"}, "notes_on_the_results": {"notes": ["Electrons: 21.9 mₑ along [101], 640 along [10−1] and 1900 along b, with a harmonic mean of 63. Their density-of-states mass, with all bands and valleys, is 17.0 mₑ. At the edge's own wavevector, the next band of its spin lies 0.40 eV higher. Among the states within 0.1 eV of the edge, that vertical distance falls to about 0.35 eV.", "Holes: 6.30 mₑ along a, 420 normal to the ab plane and 550 along b, with a harmonic mean of 18.4. Their density-of-states mass, with all bands and valleys, is 10.0 mₑ. At the edge's own wavevector, the next band of its spin lies 0.17 eV lower. Among the states within 0.1 eV of the edge, that vertical distance falls to about 0.06 eV.", "The gap of these bands, 0.94 eV, is well under HSE06's, 2.44, so their edges may be other states than the real ones, or have other shapes.", "The magnetic cell is twice as large as the crystal's primitive cell. That folds the bands, so the next band can be the same one, brought from another wavevector.", "The remaining notes are on the crystal's structure and ground state.", "The crystal's relaxation began in space group C222 with 12 atoms in the primitive cell, and didn't keep that symmetry.", "The ground state's moments on plutonium are the spins alone, without the orbital moments that spin–orbit coupling brings. The real moments on plutonium, and their order, may be quite different, or they may vanish.", "A further run with spin–orbit coupling ended with markedly other moments than the ground state's, which may or may not be the coupling's doing."], "on_the_method": {"known_error": "We have no test on magnets or on bands as narrow as its electrons' and holes', whose masses depend strongly on the functional, and whose real carriers often hop as small polarons."}}, "run_times": {"this_property": ["r²SCAN+rVV10 single point with band energies, 5 runs (24 atoms, 144 k-points, spin-polarised): from 1.8 min (bands at 1 k-point) to 5.8 min (bands at 114 k-points) on 16 vCPUs, summing to 20 min.", "BoltzTraP2, band interpolation and Boltzmann transport (24 atoms, 12 bands, 101 irreducible k-points): 4 s on 4 vCPUs (AMD EPYC).", "Together these used 5.3 vCPU-hours."]}}